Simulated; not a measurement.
{"formula": "Sc3SiN2", "space_group": "P6_3/mmc", "property": "band gap", "method": {"name": "HSE06, without phonons or spin–orbit coupling", "program": "dft", "known_error": "In our tests HSE06 closed several narrow gaps, of up to 0.3 eV, and an optical one of 0.75 eV. A zero can also be false where the real crystal has a lower symmetry."}, "notes": ["The calculation keeps the crystal's symmetry, so it could miss a gap that needs orbitals or charges to order, or atoms to pair."], "structure": {"cell": {"a": 3.205, "c": 18.605}, "sites": [["Sc", "2a", 0, 0, 0], ["Sc", "4f", "1/3", "2/3", 0.1347], ["Si", "2b", 0, 0, 0.25], ["N", "4f", "1/3", "2/3", 0.5714]], "relaxed_in": "r²SCAN", "starting_structure": "a calculated one from the Open Quantum Materials Database"}, "values": {"band_gap_eV": 0.0}, "ground_state": {"method": "r²SCAN", "program": "dft", "energy_above_hull_meV_per_atom": 98, "band_gap_eV": 0.0, "magnetic_order": "none"}, "run_times": {"this_property": ["HSE06 single point with band energies (12 atoms, 162 k-points, bands at 6 k-points): 3.0 min on 16 vCPUs (Intel Xeon)."]}}